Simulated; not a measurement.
{"material": "GaN with Zn on 16.7% of the cation sites and Zr on 16.7% of the cation sites, as a (0001) film at -2% biaxial strain", "series": ["GaN with 8 X on cation sites and 8 Zr on cation sites, in a cell of 48 formula units, as a film at -2% strain: the element X changes", "GaN with 8 Zn on cation sites and 8 X on cation sites, in a cell of 48 formula units, as a film at -2% strain: the element X changes", "GaN with n Zn on cation sites and n Zr on cation sites, in a cell of 48 formula units, as a film at -2% strain: the number n changes", "GaN with 8 Zn on cation sites and 8 Zr on cation sites, in a cell of 48 formula units, as a film: the strain changes"], "method": "Plane-wave PAW DFT in our DFT code, with static nuclei, in a neutral periodic cell of 48 formula units, Ga32Zn8Zr8N48. Structures were searched with the learned potential PET-MAD, which also proposed the steps, and relaxed on r²SCAN+rVV10's forces at the k-point (¼, ¼, ¼). Values in r²SCAN, PBEsol and LDA are each relaxed again in that functional, on its own lattice, and HSE06's are single points on the r²SCAN+rVV10 structures. Energies, gaps and charges are taken on four k-points that include Γ, after a search for lower electronic states, which also tries spin in the main method, and in the others if the gap is narrow. A gap is between the last filled and the first empty level there, a defect's included. The smooth cutoff is centred at 570 eV, or 510 eV in HSE06. The film is a bulk cell with no surfaces, whose plane is held at this strain from the same composition's stress-free wurtzite phase (positive is tensile). Its height is free. The cations are in one fixed quasi-random arrangement. Coordinations are Hoppe's effective ones, with their weighted bond lengths. The layered structure is the wurtzite's own cell, relaxed with each column's mean buckling held at zero, so it needn't be a minimum. Two cells' levels are lined up by the mean electrostatic potential at their N atoms. There is no vibrational, surface or interface energy.", "known_errors": ["The checks against measurements give mean differences, for r²SCAN+rVV10 unless another method is named. Our marks were set beforehand. A value's is in brackets, and changes between compositions or stresses have to be within 50% of their size, with 80% going the right way.", "The lattice constant a, against AlScN and GaScN films: 0.8% off on 13 values (mark 1%); the changes are 31% off; 9 of 9 go the right way. This met our marks.", "The ratio c/a, against AlScN, AlBN, GaScN and ZnMgO films: 0.9% off on 20 values (mark 1.5%); the changes are 33% off; 12 of 12 go the right way. This met our marks.", "The HSE06 gap, against AlScN, AlBN, AlYN and ZnMgO films: 12% off on 13 values (mark 10%); the changes are 39% off; 7 of 8 go the right way. This missed our marks.", "The dopant's share past which rock salt is lower than wurtzite, against where it first appears in films: 33% off on 4 values (mark 25%). This missed our marks. It's 49% against 35 to 40% in AlScN, 37% against 58% in ZnMgO, and 19% against 30% in AlCrN.", "Other dopants weren't checked, nor the effects of vacancies or strain.", "VASP's r²SCAN+rVV10 differs by 1% on 7 energies (of 339 meV per formula unit on average).", "In undoped crystals, on 33 energies (of 350 meV per formula unit on average), the differences from the RPA are 3% for r²SCAN+rVV10, 5% for r²SCAN, 9% for PBEsol, 6% for LDA and 4% for HSE06.", "A doped cell's stress-free phases are searched twice, the second time harder. So a lower form may remain.", "Another quasi-random arrangement of the dopants changed 36 energies between phases by 5% on average, and 27 meV per formula unit at most."], "doubts": ["Some of these results are doubtful; see the notes after them."], "energy_over_the_wurtzite_phase_meV_per_formula_unit": {"layered hexagonal (held flat)": {"r²SCAN+rVV10": 460.5, "r²SCAN": 449.2, "PBEsol": 433.8, "LDA": 457.5, "HSE06": 458.3, "methods_agree_on_the_sign": "yes"}}, "lowest_of_these": {"r²SCAN+rVV10": "wurtzite", "r²SCAN": "wurtzite", "PBEsol": "wurtzite", "LDA": "wurtzite", "HSE06": "wurtzite"}, "changes": {"from": "GaN with Zn on 16.7% of the cation sites and Zr on 16.7% of the cation sites, as a (0001) film at 0% biaxial strain", "the layered hexagonal (held flat) phase's energy over the wurtzite phase's, in meV per formula unit": {"r²SCAN+rVV10": 97.8, "r²SCAN": 89.1, "PBEsol": 92.4, "LDA": 99.4, "HSE06": 92.5, "methods_agree_on_the_sign": "yes"}, "the wurtzite phase's gap, in eV": {"r²SCAN+rVV10": 0.02, "r²SCAN": 0.01, "PBEsol": 0.01, "LDA": 0.01, "HSE06": 0.02, "methods_agree_on_the_sign": "too close to tell"}, "the wurtzite phase's last filled and first empty levels, in eV": {"HSE06": [0.07, 0.08]}}, "phases": {"wurtzite": {"search": "PET-MAD relaxed 17 starts, of which 17 kept this phase, and r²SCAN+rVV10 refined 1.", "r²SCAN+rVV10": {"a_A": 3.201, "c_A": 5.301, "c_over_a": 1.656, "mean_u": 0.3747, "least_and_most_buckling_of_a_column_A": [0.53, 0.73], "volume_per_cation_site_A3": 23.53, "by_element": {"Ga": {"coordination": 4.0, "bond_A": 1.937, "bader_charge_e": 1.66}, "Zn": {"coordination": 3.9, "bond_A": 2.015, "bader_charge_e": 1.1}, "Zr": {"coordination": 3.9, "bond_A": 2.05, "bader_charge_e": 2.28}, "N": {"coordination": 3.9, "bond_A": 1.966, "bader_charge_e": -1.67}}, "mean_stress_in_the_plane_GPa": -7.0}, "r²SCAN": {"a_A": 3.208, "c_A": 5.313}, "PBEsol": {"a_A": 3.202, "c_A": 5.307}, "LDA": {"a_A": 3.173, "c_A": 5.259}, "gap_eV": {"r²SCAN+rVV10": 1.76, "r²SCAN": 1.77, "PBEsol": 1.35, "LDA": 1.5, "HSE06": 2.61}}, "layered hexagonal (held flat)": {"r²SCAN+rVV10": {"a_A": 3.201, "c_A": 5.261, "c_over_a": 1.643, "mean_u": 0.5, "least_and_most_buckling_of_a_column_A": [0.0, 0.0], "volume_per_cation_site_A3": 23.35, "by_element": {"Ga": {"coordination": 3.1, "bond_A": 1.84, "bader_charge_e": 1.66}, "Zn": {"coordination": 3.0, "bond_A": 1.89, "bader_charge_e": 1.08}, "Zr": {"coordination": 3.9, "bond_A": 2.036, "bader_charge_e": 2.31}, "N": {"coordination": 3.1, "bond_A": 1.872, "bader_charge_e": -1.68}}, "mean_stress_in_the_plane_GPa": -23.5}, "r²SCAN": {"a_A": 3.208, "c_A": 5.334}, "PBEsol": {"a_A": 3.202, "c_A": 5.284}, "LDA": {"a_A": 3.173, "c_A": 5.222}, "gap_eV": {"r²SCAN+rVV10": 1.83, "r²SCAN": 1.81, "PBEsol": 1.42, "LDA": 1.56, "HSE06": 2.62}, "last_filled_and_first_empty_levels'_shifts_from_the_wurtzite_phase_eV": {"HSE06": [-0.03, -0.02]}}}, "r²SCAN+rVV10_structure_of_the_wurtzite_phase": {"cell_A": [[9.604, 0.0, 0.0], [0.0, 11.09, 0.0], [0.0, 0.0, 10.603]], "fractional_positions": {"Ga": "0.9923 0.0072 0.9970; 0.1670 0.2420 0.0001; 0.0037 0.1633 0.2486; 0.9954 0.0058 0.5007; 0.1645 0.2455 0.5027; 0.0003 0.1684 0.7486; 0.1685 0.4098 0.7484; 0.9987 0.6732 0.2596; 0.1643 0.9288 0.2494; 0.9998 0.4978 0.5124; 0.9903 0.6669 0.7469; 0.1665 0.9329 0.7505; 0.3291 0.1658 0.2542; 0.5019 0.4056 0.2509; 0.5039 0.2422 0.5034; 0.3369 0.4940 0.9981; 0.5051 0.7554 0.9877; 0.5001 0.9273 0.2529; 0.5101 0.7586 0.5084; 0.4970 0.9178 0.7489; 0.8302 0.2402 0.9926; 0.6672 0.1576 0.2540; 0.6671 0.9979 0.5007; 0.8335 0.2448 0.5059; 0.6658 0.1618 0.7420; 0.8267 0.4124 0.7461; 0.6607 0.5012 0.9898; 0.8347 0.9240 0.2518; 0.6713 0.4997 0.5110; 0.8327 0.7554 0.5060; 0.6659 0.6680 0.7511; 0.8329 0.9202 0.7520", "Zn": "0.1683 0.4085 0.2544; 0.3386 0.0005 0.0009; 0.3381 0.0067 0.5001; 0.3334 0.1628 0.7429; 0.5009 0.4123 0.7480; 0.3380 0.6665 0.7575; 0.6671 0.9919 0.9977; 0.8260 0.7591 0.9983", "Zr": "0.9986 0.4946 0.9950; 0.1578 0.7628 0.9829; 0.1725 0.7620 0.5151; 0.5006 0.2409 0.9941; 0.3311 0.6675 0.2341; 0.3385 0.4928 0.5029; 0.8364 0.4082 0.2561; 0.6702 0.6713 0.2475", "N": "0.9977 0.0023 0.1841; 0.1643 0.2441 0.1839; 0.9973 0.1687 0.4336; 0.1574 0.4150 0.4437; 0.9967 0.0043 0.6835; 0.1590 0.2506 0.6834; 0.9990 0.1718 0.9341; 0.1753 0.4099 0.9346; 0.9996 0.5101 0.1917; 0.1536 0.7595 0.1863; 0.9994 0.6651 0.4452; 0.1561 0.9239 0.4317; 0.9978 0.4986 0.6964; 0.1581 0.7565 0.7097; 0.9895 0.6625 0.9290; 0.1592 0.9352 0.9321; 0.3330 0.0012 0.1945; 0.5029 0.2428 0.1946; 0.3328 0.1779 0.4351; 0.5186 0.4109 0.4336; 0.3331 0.9912 0.6842; 0.5067 0.2458 0.6822; 0.3254 0.1674 0.9344; 0.4993 0.4190 0.9400; 0.3414 0.4898 0.1871; 0.5023 0.7621 0.1790; 0.3432 0.6716 0.4332; 0.5076 0.9140 0.4342; 0.3257 0.4993 0.6906; 0.5047 0.7503 0.6873; 0.3354 0.6629 0.9591; 0.4984 0.9125 0.9296; 0.6680 0.9983 0.1914; 0.8329 0.2392 0.1806; 0.6712 0.1642 0.4372; 0.8357 0.4154 0.4504; 0.6675 0.9967 0.6831; 0.8333 0.2484 0.6869; 0.6745 0.1615 0.9247; 0.8214 0.4087 0.9350; 0.6644 0.4942 0.1813; 0.8426 0.7577 0.1937; 0.6710 0.6652 0.4435; 0.8350 0.9171 0.4376; 0.6716 0.5046 0.6895; 0.8312 0.7532 0.6874; 0.6639 0.6638 0.9370; 0.8410 0.9205 0.9313"}}, "notes_on_the_results": {"doubts": ["The single point of the wurtzite phase gave no value in VASP.", "The single point of the layered phase gave no value in VASP."]}, "run_times": ["one phase's search with PET-MAD, and its r²SCAN+rVV10 relaxations in our DFT code (96 atoms): 166 s on 4 vCPUs (AMD EPYC).", "one phase's search with PET-MAD, and its r²SCAN+rVV10 relaxations in our DFT code (96 atoms): 148 s on 8 vCPUs (AMD EPYC).", "one phase's r²SCAN+rVV10 relaxations in our DFT code as a clamped film, with starts and steps from PET-MAD (96 atoms): 537 s on 8 vCPUs (Intel Xeon).", "one route's r²SCAN+rVV10 relaxations and elastic bands in our DFT code, with starts and steps from PET-MAD (96 atoms): 1,204 s on 8 vCPUs (AMD EPYC 9755).", "r²SCAN+rVV10 single points in our DFT code, with a search for lower electronic states and Bader charges (96 atoms): 621 s on 8 vCPUs (AMD EPYC 9755).", "the phases, bands and saddle relaxed again in r²SCAN, in our DFT code, with steps from PET-MAD (96 atoms): 771 s on 8 vCPUs (AMD EPYC 9755).", "r²SCAN single points in our DFT code, with a search for lower electronic states (96 atoms): 369 s on 8 vCPUs (AMD EPYC 9755).", "the phases, bands and saddle relaxed again in PBEsol, in our DFT code, with steps from PET-MAD (96 atoms): 736 s on 8 vCPUs (AMD EPYC 9755).", "PBEsol single points in our DFT code, with a search for lower electronic states (96 atoms): 89 s on 8 vCPUs (AMD EPYC 9755).", "the phases, bands and saddle relaxed again in LDA, in our DFT code, with steps from PET-MAD (96 atoms): 656 s on 8 vCPUs (AMD EPYC 9755).", "LDA single points in our DFT code, with a search for lower electronic states (96 atoms): 96 s on 8 vCPUs (AMD EPYC 9755).", "HSE06 single points in our DFT code, with a search for lower electronic states (96 atoms): 32 s on one H100."]}